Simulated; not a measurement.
{"formula": "SrReCl6", "space_group": "R-3", "property": "electric field gradients and quadrupole couplings", "method": {"name": "r²SCAN+rVV10", "program": "dft", "known_error": "In our tests on 74 crystals, none a known magnet or with a U, 83 quadrupole couplings lay typically 10% from the measured ones, but small ones can be far off, and in four salts with nearly degenerate d orbitals Fe's Mössbauer splittings were mostly 1.6 to 3 times too large."}, "notes": ["The gradients are for atoms at rest. Vzz is the tensor's principal value of largest size. A coupling is the size of eQVzz/h, for the isotope's tabulated quadrupole moment Q (Stone, IAEA, INDC(NDS)-0833, 2021). The gradients are calculated with harder PAW data than usual, which can change the gradients at elements other than Re by about a tenth.", "Spin–orbit coupling is left out, which can move the gradients at and beside Re. In our tests it moved some heavy elements' by next to nothing, and Bi's in Bi₂Se₃ by over half.", "The gradients are those of the magnetic state, whose order, uneven filling of the orbitals or slight distortion can give a site a gradient or an asymmetry that the structure's symmetry forbids. Where it makes a site's atoms differ, the largest is given. An NQR line leaves out the hyperfine field of that order, which would split it.", "The remaining notes are on the crystal's structure and ground state.", "Without a U, the gap in r²SCAN+rVV10 of a compound with moments on an open d shell can be several times too narrow.", "With spin–orbit coupling a gap in r²SCAN+rVV10 is usually too narrow, so it needn't be nearer the real one than the gap without.", "The magnetic orders were compared without spin–orbit coupling, which is strong on Re, and can change which is lowest.", "r²SCAN+rVV10 can choose the wrong magnetic order, or give one to a crystal that really has none."], "caution": "Some of these results are doubtful; see the notes after them.", "values": {"sites": {"Sr": {"Vzz_1e21_V_per_m2": 0.015, "asymmetry": 0.98, "isotope": "87Sr", "quadrupole_coupling_size_MHz": 0.113, "highest_NQR_line_MHz": 0.017}, "Re": {"Vzz_1e21_V_per_m2": -0.54, "asymmetry": 0.1, "Vzz_axis": "along c", "isotope": "187Re", "quadrupole_coupling_size_MHz": 25.5, "highest_NQR_line_MHz": 7.64}, "Cl": {"Vzz_1e21_V_per_m2": 15.3, "asymmetry": 0.18, "isotope": "35Cl", "quadrupole_coupling_size_MHz": 30.3, "highest_NQR_line_MHz": 15.2}}}, "structure": {"cell": {"a": 6.38, "c": 17.845}, "sites": [["Sr", "3a", 0, 0, 0], ["Re", "3b", 0, 0, 0.5], ["Cl", "18f", 0.0117, 0.3859, 0.0909]], "relaxed_in": "r²SCAN+rVV10", "starting_structure": "a calculated one from the Alexandria database"}, "ground_state": {"method": "r²SCAN+rVV10", "program": "dft", "energy_above_hull_meV_per_atom": 22, "magnetic_order": "antiferromagnetic"}, "notes_on_the_results": {"notes": ["By Löwdin's projections, Re's d orbitals hold 5.27 electrons, and dxy + dx²−y² − (dxz + dyz)/2 − dz² is −0.01, with z along the axis of Vzz. These counts move charge from anions to cations, so they compare only between sites with like neighbours, and to about 0.03 electron. A positive imbalance makes Vzz more positive, but uneven p orbitals, which aren't counted, often outweigh it.", "Where the asymmetry is near 1, Vzz's sign and axis say little."]}, "run_times": {"this_property": ["r²SCAN+rVV10 single point with electric field gradients (16 atoms, 108 k-points, spin-polarised, 800 eV cutoff): 3.9 min on 16 vCPUs (Intel Xeon).", "r²SCAN+rVV10 single point (16 atoms, 108 k-points, spin-polarised): 18 s on 16 vCPUs (AMD EPYC).", "Together these used 67 vCPU-minutes."]}}